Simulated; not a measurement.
{"material": "amorphous SiO₂/largely crystalline HfO₂ with an oxide layer of 75% Tc and 25% Na", "family": "dipole layers between amorphous silica and largely crystalline hafnia", "design": {"dopant": "Na", "codopant": "Tc", "share": 75}, "added_cations_1e14_per_cm2": {"Na": 1.81, "Tc": 5.44}, "method": "Learned potentials made this structure. NEP89 quenched the two films, and PET-MAD relaxed them, and then, with every mass set to 25 u, melted the middle of the stack at 5000 K, held it at 3200 K for 4.5 ps, cooled it to 1400 K in 9 ps and then to 100 K, and relaxed it. r²SCAN at 500 eV (PAW, Γ point, dipole correction) then relaxed it for up to 12 steps, towards 0.12 eV/Å. Atoms tagged 0 stayed where the potentials put them, and those tagged 2 moved as one body. The undoped stacks' and crystalline oxides' values were calculated beforehand in the DFT code, with the same PAW files. A threshold shift is the vacuum step of a blank, which is the same stack with a layer of HfO₂, less this stack's. In trials with Tc alone, no chain of bonds joined the silica to the hafnia in 8 of 11 cells. The shift of such a cell is that of two separate faces with the oxide between them, and not of a bonded gate stack.", "check_against_measurements": "This method missed its check: for six elements, differences between mean shifts were 0.32 V off, where 0.25 was allowed and predicting no change gives 0.44. That supports a large change's direction, and not its size. The other quantities are unchecked. No measured shift was compared for Na. No measured shift was compared for Tc.", "limits": "There is no silicon channel, gate metal or fixed charge, and the layer was put at the interface by hand. The potentials have no explicit long-range electrostatics. PET-MAD's energies favour large dipoles more than r²SCAN's do, so it probably exaggerates differences between layers. The slab's free faces can set its gap. The melt's height is fixed by an assumed volume for each oxide, which the added thickness mostly repeats.", "note": "This is one small glass. Its step scatters from glass to glass by 0.6 to 1.2 V, depending on the layer, so only the mean of many is a prediction. A state's shares are as the DFT code divides it among the atoms, and another division would give other shares.", "zero_of_the_shifts": "The blank only adds HfO₂ to HfO₂, which should shift nothing, yet its vacuum step lies 0.26 ± 0.05 V from that of the stack with no layer, for an unknown cause. So the zero of these shifts is unsure by about that much, and those from the blank were mostly more negative than the measured ones.", "r2SCAN": {"vacuum_step_hafnia_less_silica_eV": -0.735, "slab_gap_eV": 1.104, "highest_filled_state_shares": {"O": 0.95, "Si": 0.0, "Hf": 0.04, "Na": 0.0, "Tc": 0.01}, "lowest_empty_state_shares": {"O": 0.45, "Si": 0.0, "Hf": 0.04, "Na": 0.0, "Tc": 0.51}, "threshold_shift_V": -0.231, "largest_force_left_eV_per_angstrom": 2.158, "dopants": {"Na": {"effective_coordination_number": 4.83, "oxygen_bond_angstrom": 2.411, "share_of_its_oxygens_on_Si": 0.09, "share_of_its_oxygens_on_Hf": 0.55}, "Tc": {"effective_coordination_number": 4.16, "oxygen_bond_angstrom": 1.736, "share_of_its_oxygens_on_Si": 0.0, "share_of_its_oxygens_on_Hf": 0.54}}, "Si_O_Si_bridges": 48, "oxygens_on_one_Si": 0, "O_O_bonds": 0}, "HSE06_on_that_structure": {"vacuum_step_hafnia_less_silica_eV": -0.763, "slab_gap_eV": 1.966}, "structure_from_the_learned_potentials": {"cell_angstrom": [10.5, 10.5, 31.0], "elements": "O Si Si Si O O O Si O O O O O O O Si O O Si Si O O Si O O Si O O Si O Si O Si O Si O O O Si O O O O O Si Si O O O Si O O O O Si O O Si O O O O O Si O Si O Si Si Si O O O O Hf O O O Hf Hf O Hf O Hf Hf O O Hf O O O O Hf O O O O Hf Hf O O O Hf O O Hf O O O O Hf O Hf Hf O O Hf Hf Hf O O O O O O O O O Hf O O Hf Hf Hf Hf O O O O Hf O O O O Na O Tc O Na O O Tc O O O O O O O O O Tc O Tc O O Tc O O Tc O O O O", "tags": "000101011001010100111011011100010111100000010000100101010111101011000101121212111112222212121112122222221121222112121211212212111121221211222111111111111111111111111111111111", "positions_angstrom": [[7.743, 0.365, 5.426], [9.655, 6.299, 8.045], [7.18, 1.645, 6.301], [8.334, 6.65, 10.895], [1.966, 5.513, 5.628], [2.779, 3.84, 9.586], [10.245, 7.582, 7.26], [2.573, 9.48, 10.141], [2.236, 0.52, 10.605], [6.762, 8.245, 5.232], [7.498, 1.3, 7.879], [10.21, 0.221, 10.646], [8.402, 5.485, 7.394], [5.889, 9.617, 12.359], [0.429, 5.288, 7.967], [10.043, 0.168, 12.282], [3.124, 0.401, 6.653], [3.268, 7.054, 7.391], [1.617, 8.437, 12.596], [2.88, 4.291, 11.123], [6.96, 5.737, 10.922], [9.973, 4.476, 5.675], [5.341, 5.996, 10.996], [5.033, 7.18, 12.053], [5.882, 6.712, 7.219], [0.526, 5.727, 12.309], [7.87, 8.099, 11.417], [7.179, 10.172, 10.022], [1.796, 0.036, 7.523], [5.55, 1.588, 6.102], [4.544, 6.226, 7.977], [1.649, 8.418, 10.96], [3.195, 3.532, 8.069], [9.05, 6.763, 9.453], [0.806, 2.883, 12.254], [0.105, 1.577, 12.932], [0.23, 4.238, 12.929], [1.057, 1.199, 8.417], [6.973, 10.341, 8.428], [4.412, 6.795, 5.092], [4.245, 4.676, 7.595], [9.366, 8.758, 5.24], [4.045, 2.17, 8.178], [4.419, 4.733, 11.452], [7.913, 9.271, 5.821], [8.308, 4.665, 5.997], [7.144, 5.593, 5.193], [2.264, 9.379, 8.568], [2.438, 3.119, 12.187], [2.872, 6.86, 5.813], [5.365, 10.351, 8.07], [4.776, 6.45, 9.547], [7.734, 9.245, 7.47], [4.105, 9.176, 10.544], [6.051, 6.814, 5.607], [0.499, 2.66, 10.64], [7.751, 3.126, 5.971], [7.334, 9.609, 11.551], [0.474, 9.532, 12.987], [3.192, 8.835, 12.995], [1.115, 6.995, 13.169], [1.903, 3.441, 7.057], [9.534, 6.125, 11.828], [0.908, 4.65, 6.534], [1.748, 5.469, 11.249], [4.544, 8.718, 12.042], [0.64, 10.018, 6.551], [0.274, 8.526, 6.06], [4.538, 0.976, 7.22], [0.859, 1.204, 10.02], [1.712, 7.989, 5.422], [8.433, 10.428, 12.448], [5.113, 4.308, 15.367], [2.229, 5.783, 24.086], [2.111, 0.506, 20.535], [10.202, 2.288, 23.88], [6.102, 0.453, 22.151], [2.23, 9.284, 24.089], [5.039, 2.072, 18.524], [4.6, 5.699, 21.819], [3.679, 1.798, 14.777], [9.929, 5.716, 21.677], [5.93, 9.101, 20.359], [3.696, 9.282, 25.487], [6.36, 0.539, 24.385], [7.475, 2.29, 24.087], [4.947, 5.788, 23.903], [6.36, 7.537, 24.385], [8.238, 2.449, 15.966], [4.99, 0.536, 25.859], [0.867, 2.034, 20.209], [7.806, 4.039, 25.904], [9.861, 9.388, 21.693], [6.164, 4.106, 22.17], [8.849, 3.769, 21.295], [7.472, 9.289, 24.09], [0.988, 7.568, 22.249], [3.695, 2.282, 25.487], [8.952, 2.287, 25.468], [10.244, 7.538, 25.834], [7.804, 0.54, 25.902], [10.201, 5.786, 23.88], [3.694, 5.782, 25.485], [4.947, 9.288, 23.904], [8.893, 7.545, 22.052], [4.661, 9.263, 21.87], [2.547, 7.532, 25.903], [5.99, 0.406, 18.566], [2.548, 4.032, 25.903], [4.991, 7.534, 25.86], [1.116, 0.532, 24.368], [8.442, 5.887, 20.214], [6.798, 3.763, 16.598], [1.115, 4.032, 24.365], [6.062, 7.522, 22.313], [2.547, 0.532, 25.908], [10.181, 2.318, 21.742], [8.952, 5.786, 25.467], [7.142, 4.282, 20.248], [5.999, 3.91, 18.413], [10.246, 4.034, 25.836], [7.076, 7.628, 18.36], [10.243, 0.537, 25.835], [4.991, 4.036, 25.861], [8.61, 1.079, 18.533], [4.948, 2.289, 23.904], [3.648, 3.958, 21.763], [3.544, 0.545, 22.04], [4.735, 2.274, 21.779], [0.712, 4.12, 22.241], [2.23, 2.281, 24.089], [7.316, 7.532, 20.655], [1.115, 7.533, 24.365], [8.951, 9.287, 25.467], [7.144, 0.261, 20.238], [7.474, 5.788, 24.088], [2.173, 7.708, 18.534], [5.908, 5.899, 20.297], [7.805, 7.537, 25.902], [6.36, 4.038, 24.386], [10.2, 9.287, 23.88], [0.217, 9.15, 17.177], [0.842, 0.469, 22.256], [4.693, 6.697, 17.328], [2.127, 3.963, 19.954], [0.687, 6.378, 20.236], [2.103, 7.529, 20.718], [8.43, 10.197, 16.081], [5.242, 0.056, 15.647], [5.647, 2.135, 16.539], [6.135, 8.478, 15.839], [1.847, 9.127, 17.572], [3.152, 6.155, 20.231], [2.761, 9.046, 16.148], [0.144, 1.283, 16.594], [3.645, 1.906, 19.974], [2.413, 4.137, 15.112], [7.11, 5.825, 16.183], [2.316, 0.105, 18.395], [9.934, 4.68, 15.741], [8.852, 0.745, 21.497], [8.993, 1.09, 16.834], [3.445, 7.482, 22.164], [9.905, 4.968, 17.402], [6.272, 2.301, 20.305], [3.341, 2.95, 17.368], [6.245, 7.179, 16.927], [8.423, 4.138, 18.067], [8.446, 9.178, 20.182], [3.709, 3.239, 15.673], [0.818, 4.339, 18.098], [0.809, 9.196, 20.312], [9.83, 6.626, 17.64], [3.175, 9.078, 20.422]]}, "structure_after_r2SCAN": {"cell_angstrom": [10.5, 10.5, 31.0], "elements": "O Si Si Si O O O Si O O O O O O O Si O O Si Si O O Si O O Si O O Si O Si O Si O Si O O O Si O O O O O Si Si O O O Si O O O O Si O O Si O O O O O Si O Si O Si Si Si O O O O Hf O O O Hf Hf O Hf O Hf Hf O O Hf O O O O Hf O O O O Hf Hf O O O Hf O O Hf O O O O Hf O Hf Hf O O Hf Hf Hf O O O O O O O O O Hf O O Hf Hf Hf Hf O O O O Hf O O O O Na O Tc O Na O O Tc O O O O O O O O O Tc O Tc O O Tc O O Tc O O O O", "tags": "000101011001010100111011011100010111100000010000100101010111101011000101121212111112222212121112122222221121222112121211212212111121221211222111111111111111111111111111111111", "positions_angstrom": [[7.743, 0.365, 5.426], [9.655, 6.299, 8.045], [7.18, 1.645, 6.301], [8.38, 6.669, 10.901], [1.966, 5.513, 5.628], [2.797, 3.836, 9.591], [10.245, 7.582, 7.26], [2.599, 9.496, 10.138], [2.254, 0.535, 10.592], [6.762, 8.245, 5.232], [7.498, 1.3, 7.879], [10.222, 0.223, 10.644], [8.402, 5.485, 7.394], [5.934, 9.628, 12.36], [0.429, 5.288, 7.967], [10.069, 0.176, 12.277], [3.124, 0.401, 6.653], [3.268, 7.054, 7.391], [1.65, 8.458, 12.593], [2.941, 4.28, 11.129], [6.999, 5.769, 10.926], [9.973, 4.476, 5.675], [5.376, 6.009, 10.989], [5.061, 7.202, 12.031], [5.882, 6.712, 7.219], [0.59, 5.74, 12.308], [7.944, 8.124, 11.43], [7.197, 10.171, 10.017], [1.796, 0.036, 7.523], [5.55, 1.588, 6.102], [4.544, 6.226, 7.977], [1.682, 8.434, 10.956], [3.195, 3.532, 8.069], [9.061, 6.787, 9.444], [0.842, 2.882, 12.224], [0.145, 1.58, 12.916], [0.251, 4.235, 12.882], [1.057, 1.199, 8.417], [6.973, 10.341, 8.428], [4.412, 6.795, 5.092], [4.245, 4.676, 7.595], [9.366, 8.758, 5.24], [4.045, 2.17, 8.178], [4.489, 4.715, 11.435], [7.913, 9.271, 5.821], [8.308, 4.665, 5.997], [7.144, 5.593, 5.193], [2.264, 9.379, 8.568], [2.47, 3.099, 12.166], [2.872, 6.86, 5.813], [5.365, 10.351, 8.07], [4.791, 6.452, 9.542], [7.734, 9.245, 7.47], [4.134, 9.208, 10.544], [6.051, 6.814, 5.607], [0.511, 2.662, 10.621], [7.751, 3.126, 5.971], [7.372, 9.618, 11.545], [0.482, 9.531, 12.966], [3.221, 8.855, 12.983], [1.159, 7.018, 13.153], [1.903, 3.441, 7.057], [9.6, 6.14, 11.803], [0.908, 4.65, 6.534], [1.832, 5.471, 11.277], [4.572, 8.74, 12.04], [0.64, 10.018, 6.551], [0.274, 8.526, 6.06], [4.538, 0.976, 7.22], [0.871, 1.204, 10.015], [1.712, 7.989, 5.422], [8.444, 10.474, 12.453], [6.417, 4.698, 14.764], [3.403, 6.134, 23.512], [3.265, 0.839, 19.903], [11.376, 2.638, 23.305], [7.254, 0.81, 21.592], [3.404, 9.634, 23.515], [6.263, 2.406, 17.901], [5.788, 6.059, 21.244], [4.94, 2.256, 14.086], [11.08, 6.018, 21.11], [7.108, 9.474, 19.784], [4.87, 9.633, 24.912], [7.534, 0.89, 23.81], [8.65, 2.641, 23.513], [6.122, 6.139, 23.328], [7.534, 7.888, 23.811], [9.508, 2.725, 15.524], [6.165, 0.887, 25.285], [2.039, 2.374, 19.62], [8.98, 4.39, 25.329], [11.047, 9.735, 21.133], [7.345, 4.484, 21.597], [10.018, 4.11, 20.733], [8.647, 9.639, 23.516], [2.212, 8.002, 21.702], [4.87, 2.632, 24.912], [10.127, 2.638, 24.893], [11.419, 7.888, 25.26], [8.978, 0.891, 25.328], [11.375, 6.137, 23.305], [4.869, 6.133, 24.91], [6.122, 9.638, 23.329], [10.106, 7.879, 21.456], [5.838, 9.611, 21.288], [3.722, 7.882, 25.329], [7.289, 0.792, 17.965], [3.722, 4.383, 25.328], [6.165, 7.884, 25.286], [2.29, 0.883, 23.793], [9.611, 6.222, 19.656], [8.061, 4.111, 15.998], [2.29, 4.383, 23.79], [7.246, 7.87, 21.722], [3.721, 0.883, 25.333], [11.354, 2.649, 21.168], [10.127, 6.137, 24.893], [8.3, 4.628, 19.681], [7.267, 4.227, 17.814], [11.42, 4.385, 25.261], [8.302, 7.958, 17.795], [11.417, 0.888, 25.261], [6.165, 4.387, 25.287], [9.82, 1.686, 18.26], [6.123, 2.64, 23.33], [4.84, 4.317, 21.12], [4.697, 0.873, 21.422], [5.882, 2.607, 21.192], [1.878, 4.47, 21.655], [3.404, 2.632, 23.515], [8.504, 7.894, 20.056], [2.289, 7.884, 23.791], [10.126, 9.637, 24.893], [8.329, 0.638, 19.708], [8.649, 6.138, 23.514], [3.404, 8.111, 17.715], [7.068, 6.248, 19.704], [8.98, 7.888, 25.327], [7.534, 4.389, 23.811], [11.375, 9.638, 23.305], [2.086, 9.492, 15.779], [2.026, 0.815, 21.661], [6.002, 7.127, 16.501], [3.4, 4.224, 19.26], [1.831, 6.835, 19.686], [3.252, 7.903, 20.18], [9.964, 10.501, 16.036], [6.577, 0.404, 14.811], [6.869, 2.518, 15.915], [7.678, 8.887, 15.206], [3.428, 9.509, 16.726], [4.3, 6.586, 19.636], [4.787, 9.596, 15.742], [1.449, 1.824, 16.454], [4.839, 2.203, 19.345], [3.719, 4.611, 14.516], [8.448, 6.182, 15.58], [3.417, 0.417, 17.762], [11.253, 5.206, 15.262], [10.021, 1.083, 21.012], [10.306, 1.54, 16.592], [4.624, 7.832, 21.628], [11.131, 5.526, 16.909], [7.411, 2.661, 19.753], [4.578, 3.315, 16.737], [7.598, 7.573, 16.272], [9.69, 4.587, 17.479], [9.63, 9.556, 19.628], [4.984, 3.65, 15.048], [2.042, 4.956, 17.665], [1.985, 9.522, 19.735], [10.97, 7.187, 17.122], [4.355, 9.38, 19.795]]}, "run_times": ["melt and quench of 2 cells with the learned potential PET-MAD, 64 runs (174 atoms): 2,402 to 5,936 s each on 4 vCPUs (AMD EPYC, Intel Xeon).", "r²SCAN relaxation, 128 runs (174 atoms): 200 to 1,229 s each on 16 vCPUs (AMD EPYC, Intel Xeon).", "HSE06 single point, 3 runs (174 atoms): 1,116 to 1,695 s each on 16 vCPUs (Intel Xeon)."]}